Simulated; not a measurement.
{"material": "amorphous SiO₂/largely crystalline HfO₂ with an oxide layer of 75% U and 25% Be", "family": "dipole layers between amorphous silica and largely crystalline hafnia", "design": {"dopant": "Be", "codopant": "U", "share": 75}, "added_cations_1e14_per_cm2": {"Be": 1.81, "U": 5.44}, "method": "Learned potentials made this structure. NEP89 quenched the two films, and PET-MAD relaxed them, and then, with every mass set to 25 u, melted the middle of the stack at 5000 K, held it at 3200 K for 4.5 ps, cooled it to 1400 K in 9 ps and then to 100 K, and relaxed it. r²SCAN at 500 eV (PAW, Γ point, dipole correction) then relaxed it for up to 12 steps, towards 0.12 eV/Å. Atoms tagged 0 stayed where the potentials put them, and those tagged 2 moved as one body. The undoped stacks' and crystalline oxides' values were calculated beforehand in the DFT code, with the same PAW files. A threshold shift is the vacuum step of a blank, which is the same stack with a layer of HfO₂, less this stack's.", "check_against_measurements": "This method missed its check: for six elements, differences between mean shifts were 0.32 V off, where 0.25 was allowed and predicting no change gives 0.44. That supports a large change's direction, and not its size. The other quantities are unchecked. No measured shift was compared for Be. No measured shift was compared for U.", "limits": "There is no silicon channel, gate metal or fixed charge, and the layer was put at the interface by hand. The potentials have no explicit long-range electrostatics. PET-MAD's energies favour large dipoles more than r²SCAN's do, so it probably exaggerates differences between layers. The slab's free faces can set its gap. The melt's height is fixed by an assumed volume for each oxide, which the added thickness mostly repeats.", "note": "This is one small glass. Its step scatters from glass to glass by 0.6 to 1.2 V, depending on the layer, so only the mean of many is a prediction. A state's shares are as the DFT code divides it among the atoms, and another division would give other shares.", "zero_of_the_shifts": "The blank only adds HfO₂ to HfO₂, which should shift nothing, yet its vacuum step lies 0.26 ± 0.05 V from that of the stack with no layer, for an unknown cause. So the zero of these shifts is unsure by about that much, and those from the blank were mostly more negative than the measured ones. This layer's mean shift is negative from the blank and positive from the stack with no layer, so the calculation doesn't show which way it moves a threshold.", "threshold_shift_of_all_cells_V": {"mean": -0.044, "standard_error": 0.062, "cells": 123, "mean_from_the_stack_with_no_layer": 0.228}, "r2SCAN": {"vacuum_step_hafnia_less_silica_eV": -1.402, "slab_gap_eV": 1.633, "highest_filled_state_shares": {"Si": 0.03, "O": 0.93, "Hf": 0.01, "U": 0.02, "Be": 0.02}, "lowest_empty_state_shares": {"Si": 0.0, "O": 0.1, "Hf": 0.0, "U": 0.89, "Be": 0.0}, "threshold_shift_V": -0.573, "largest_force_left_eV_per_angstrom": 0.231, "dopants": {"Be": {"effective_coordination_number": 3.38, "oxygen_bond_angstrom": 1.574, "share_of_its_oxygens_on_Si": 0.33, "share_of_its_oxygens_on_Hf": 0.5}, "U": {"effective_coordination_number": 5.01, "oxygen_bond_angstrom": 2.054, "share_of_its_oxygens_on_Si": 0.18, "share_of_its_oxygens_on_Hf": 0.64}}, "Si_O_Si_bridges": 42, "oxygens_on_one_Si": 12, "O_O_bonds": 0}, "structure_from_the_learned_potentials": {"cell_angstrom": [10.5, 10.5, 30.0], "elements": "Si Si O O O Si O Si Si O O Si O O Si O O O O O O Si O O Si Si Si Si O O O Si O O O O Si O Si O O O O O Si O O O Si O O Si O Si O O Si O O O Si O Si O O O O O Si O Si O O O O Hf O Hf O Hf O O Hf O Hf Hf O O Hf O O O Hf O Hf O Hf O O O Hf O Hf O Hf Hf O Hf O O O O O O O O O O O O Hf O O O O Hf Hf O O Hf O O O Hf Hf Hf O Hf O O Hf O O O U O O O O O O Be O U O O U O O O O Be O O O O U U U O O O", "tags": "0110110001000111101101101011110110011101111111001001001110100000110001002121111122221222211212122111112211122121112121212212121212222122211122111111111111111111111111111111", "positions_angstrom": [[5.265, 9.789, 6.334], [7.514, 5.777, 9.499], [10.184, 0.113, 13.731], [4.364, 3.748, 6.739], [8.694, 5.27, 10.521], [1.149, 2.816, 11.658], [2.082, 4.79, 7.39], [4.171, 7.804, 8.348], [0.012, 1.104, 7.061], [3.418, 9.476, 12.104], [4.382, 6.175, 8.067], [0.307, 8.926, 6.07], [2.952, 1.602, 7.544], [3.476, 8.653, 15.317], [8.758, 1.873, 11.365], [9.009, 7.296, 14.871], [9.727, 8.497, 12.314], [5.263, 8.869, 7.712], [3.68, 6.04, 16.105], [1.302, 6.811, 14.65], [6.665, 4.502, 8.86], [2.821, 9.381, 10.594], [1.821, 2.924, 9.272], [0.81, 10.486, 6.173], [9.0, 9.85, 12.909], [8.231, 9.89, 6.307], [10.43, 8.153, 10.911], [5.986, 7.146, 12.041], [2.741, 2.373, 11.565], [5.254, 10.076, 14.011], [0.596, 0.721, 8.559], [7.623, 6.444, 14.659], [0.948, 2.783, 13.29], [3.448, 6.298, 5.698], [4.139, 8.991, 5.408], [7.69, 2.372, 10.19], [4.983, 9.908, 12.441], [10.398, 1.964, 11.013], [2.056, 1.378, 8.877], [1.268, 9.018, 10.701], [9.266, 8.444, 9.835], [10.324, 6.237, 16.753], [6.47, 6.567, 10.535], [8.54, 2.803, 12.664], [10.309, 5.174, 10.34], [5.088, 0.81, 11.594], [1.498, 8.148, 5.279], [10.365, 4.466, 8.866], [0.005, 7.332, 15.502], [6.758, 9.815, 5.648], [2.825, 8.132, 7.489], [6.296, 3.129, 9.742], [8.307, 6.558, 8.159], [2.994, 7.885, 5.882], [3.764, 8.256, 9.846], [2.855, 0.319, 9.806], [4.384, 2.252, 11.889], [8.932, 0.849, 6.698], [8.512, 0.303, 11.667], [9.318, 9.075, 5.38], [3.603, 5.219, 6.959], [0.397, 2.699, 6.951], [4.455, 2.186, 7.346], [5.073, 0.924, 6.509], [5.304, 3.325, 11.056], [0.409, 6.649, 10.569], [5.297, 2.321, 8.745], [10.45, 8.149, 7.488], [1.056, 3.74, 8.059], [4.548, 6.772, 12.767], [9.045, 8.014, 8.318], [8.076, 9.159, 7.74], [2.126, 5.725, 24.662], [5.957, 8.764, 11.809], [9.121, 5.725, 24.658], [0.043, 0.195, 15.62], [7.098, 6.672, 13.147], [3.792, 5.478, 20.593], [3.114, 4.573, 14.139], [7.438, 0.56, 20.512], [9.114, 2.915, 24.718], [2.12, 0.474, 24.668], [0.372, 1.766, 24.296], [0.376, 0.513, 22.712], [7.503, 4.367, 20.148], [9.128, 9.604, 23.198], [9.126, 0.476, 24.669], [0.372, 3.239, 22.909], [3.873, 7.014, 24.294], [8.615, 3.98, 18.407], [9.109, 9.668, 21.143], [5.623, 8.164, 24.721], [2.697, 8.227, 19.369], [5.619, 0.474, 24.654], [0.052, 7.314, 20.923], [7.381, 0.507, 22.712], [2.124, 4.352, 23.19], [9.205, 6.392, 19.875], [2.122, 4.27, 21.132], [6.971, 2.45, 19.903], [5.316, 6.311, 17.359], [5.583, 10.323, 20.945], [9.119, 4.35, 23.192], [7.359, 5.761, 22.712], [0.527, 3.262, 20.393], [3.763, 0.649, 20.272], [3.023, 3.36, 16.924], [5.616, 4.354, 23.194], [2.126, 2.917, 24.718], [0.067, 1.438, 17.635], [2.123, 8.167, 24.72], [2.31, 9.678, 21.088], [0.396, 8.818, 15.998], [8.765, 0.063, 16.505], [7.378, 8.485, 22.909], [0.88, 4.219, 18.696], [5.618, 5.722, 24.672], [6.767, 5.755, 18.705], [3.861, 0.505, 22.706], [1.849, 6.751, 20.634], [5.624, 9.596, 23.191], [5.616, 2.915, 24.718], [4.261, 7.323, 20.17], [3.874, 8.481, 22.901], [3.918, 5.1, 18.582], [3.868, 1.765, 24.288], [3.274, 6.885, 14.351], [3.87, 3.229, 22.893], [0.516, 8.736, 19.591], [7.372, 7.014, 24.296], [0.376, 8.485, 22.899], [0.378, 5.762, 22.707], [7.366, 3.235, 22.899], [0.388, 0.067, 20.507], [0.376, 7.018, 24.29], [2.125, 9.603, 23.192], [3.878, 5.758, 22.71], [8.653, 6.353, 17.979], [1.714, 1.611, 20.417], [5.611, 4.619, 21.022], [7.369, 1.768, 24.29], [9.128, 8.165, 24.721], [9.385, 2.323, 15.428], [7.728, 10.498, 18.698], [8.725, 1.89, 17.684], [5.032, 0.81, 18.482], [6.386, 9.714, 16.29], [4.381, 2.39, 13.501], [4.016, 2.613, 19.725], [7.816, 9.549, 13.91], [8.14, 8.111, 17.675], [7.737, 9.581, 17.316], [0.841, 4.341, 11.255], [9.619, 3.8, 14.225], [9.591, 1.593, 20.124], [9.939, 5.245, 13.232], [4.353, 9.962, 16.664], [7.986, 4.899, 15.044], [4.355, 1.332, 16.128], [2.0, 6.934, 17.974], [6.49, 6.768, 15.809], [6.603, 9.822, 14.707], [4.522, 8.197, 17.721], [5.554, 4.182, 16.819], [1.016, 4.044, 15.671], [2.931, 10.119, 18.662], [1.939, 5.131, 17.211], [4.95, 2.84, 17.991], [2.72, 2.832, 14.714], [1.902, 1.169, 15.311], [9.256, 4.108, 21.127], [6.962, 2.13, 17.133]]}, "structure_after_r2SCAN": {"cell_angstrom": [10.5, 10.5, 30.0], "elements": "Si Si O O O Si O Si Si O O Si O O Si O O O O O O Si O O Si Si Si Si O O O Si O O O O Si O Si O O O O O Si O O O Si O O Si O Si O O Si O O O Si O Si O O O O O Si O Si O O O O Hf O Hf O Hf O O Hf O Hf Hf O O Hf O O O Hf O Hf O Hf O O O Hf O Hf O Hf Hf O Hf O O O O O O O O O O O O Hf O O O O Hf Hf O O Hf O O O Hf Hf Hf O Hf O O Hf O O O U O O O O O O Be O U O O U O O O O Be O O O O U U U O O O", "tags": "0110110001000111101101101011110110011101111111001001001110100000110001002121111122221222211212122111112211122121112121212212121212222122211122111111111111111111111111111111", "positions_angstrom": [[5.265, 9.789, 6.334], [7.53, 5.779, 9.463], [10.266, 0.226, 13.667], [4.364, 3.748, 6.739], [8.7, 5.283, 10.503], [1.166, 2.893, 11.593], [2.082, 4.79, 7.39], [4.171, 7.804, 8.348], [0.012, 1.104, 7.061], [3.47, 9.536, 12.078], [4.382, 6.175, 8.067], [0.307, 8.926, 6.07], [2.952, 1.602, 7.544], [3.466, 8.786, 15.0], [8.794, 1.936, 11.347], [9.064, 7.413, 14.72], [9.798, 8.569, 12.297], [5.263, 8.869, 7.712], [3.787, 6.22, 15.906], [1.338, 6.945, 14.374], [6.665, 4.502, 8.86], [2.847, 9.41, 10.577], [1.828, 2.925, 9.284], [0.81, 10.486, 6.173], [9.089, 9.938, 12.862], [8.231, 9.89, 6.307], [10.451, 8.196, 10.879], [6.054, 7.246, 11.918], [2.772, 2.456, 11.62], [5.326, 10.207, 13.93], [0.596, 0.721, 8.559], [7.661, 6.586, 14.554], [0.925, 2.862, 13.228], [3.448, 6.298, 5.698], [4.139, 8.991, 5.408], [7.695, 2.416, 10.204], [5.032, 9.991, 12.354], [10.414, 2.058, 10.952], [2.056, 1.378, 8.877], [1.301, 9.044, 10.687], [9.266, 8.472, 9.83], [10.424, 6.326, 16.515], [6.506, 6.65, 10.432], [8.623, 2.825, 12.691], [10.318, 5.215, 10.316], [5.114, 0.903, 11.54], [1.498, 8.148, 5.279], [10.365, 4.466, 8.866], [0.08, 7.441, 15.291], [6.758, 9.815, 5.648], [2.825, 8.132, 7.489], [6.305, 3.143, 9.719], [8.307, 6.558, 8.159], [2.994, 7.885, 5.882], [3.776, 8.274, 9.844], [2.871, 0.364, 9.831], [4.428, 2.345, 11.844], [8.932, 0.849, 6.698], [8.58, 0.36, 11.61], [9.318, 9.075, 5.38], [3.603, 5.219, 6.959], [0.397, 2.699, 6.951], [4.455, 2.186, 7.346], [5.073, 0.924, 6.509], [5.318, 3.419, 11.013], [0.415, 6.693, 10.524], [5.297, 2.321, 8.745], [10.45, 8.149, 7.488], [1.056, 3.74, 8.059], [4.603, 6.873, 12.578], [9.045, 8.014, 8.318], [8.076, 9.159, 7.74], [2.244, 6.158, 24.397], [6.026, 8.873, 11.731], [9.239, 6.158, 24.393], [0.193, 0.303, 15.545], [7.14, 6.761, 13.034], [3.904, 5.851, 20.367], [3.166, 4.723, 13.843], [7.562, 0.84, 20.317], [9.232, 3.348, 24.453], [2.238, 0.907, 24.403], [0.49, 2.199, 24.031], [0.494, 0.946, 22.447], [7.573, 4.611, 19.925], [9.246, 10.037, 22.933], [9.244, 0.909, 24.404], [0.49, 3.672, 22.644], [3.991, 7.448, 24.029], [8.734, 4.15, 18.196], [9.329, 9.998, 20.826], [5.741, 8.598, 24.456], [2.824, 8.558, 19.026], [5.737, 0.907, 24.389], [0.233, 7.769, 20.671], [7.499, 0.94, 22.447], [2.242, 4.785, 22.926], [9.499, 6.717, 19.61], [2.216, 4.679, 20.86], [7.028, 2.704, 19.607], [5.377, 6.579, 17.28], [5.695, 10.633, 20.728], [9.237, 4.783, 22.927], [7.477, 6.194, 22.447], [0.634, 3.605, 20.252], [3.843, 0.964, 20.072], [3.187, 3.544, 16.658], [5.734, 4.788, 22.93], [2.244, 3.35, 24.454], [0.23, 1.145, 17.789], [2.241, 8.6, 24.455], [2.386, 10.032, 20.76], [0.479, 8.907, 15.834], [8.847, 0.299, 16.294], [7.496, 8.918, 22.644], [0.969, 4.349, 18.441], [5.737, 6.156, 24.408], [6.94, 6.051, 18.526], [3.979, 0.938, 22.442], [2.086, 7.219, 20.465], [5.742, 10.029, 22.926], [5.734, 3.348, 24.454], [4.493, 7.574, 19.632], [3.992, 8.914, 22.636], [3.92, 5.345, 18.374], [3.986, 2.198, 24.023], [3.304, 6.94, 14.107], [3.988, 3.662, 22.628], [0.687, 8.992, 19.177], [7.491, 7.447, 24.031], [0.494, 8.918, 22.634], [0.496, 6.195, 22.442], [7.484, 3.668, 22.634], [0.509, 0.441, 19.806], [0.494, 7.452, 24.025], [2.243, 10.036, 22.928], [3.996, 6.191, 22.445], [8.8, 6.637, 17.784], [1.794, 1.961, 20.172], [5.711, 4.963, 20.774], [7.487, 2.201, 24.025], [9.246, 8.598, 24.456], [9.732, 2.498, 15.544], [7.845, 10.785, 18.482], [8.87, 2.083, 17.593], [5.18, 1.019, 18.258], [6.428, 9.941, 16.179], [4.497, 2.521, 13.454], [4.151, 2.865, 19.49], [7.888, 9.646, 13.839], [8.294, 8.386, 17.466], [7.831, 9.834, 17.116], [0.901, 4.426, 11.216], [9.665, 3.94, 14.2], [9.586, 1.96, 19.894], [9.875, 5.327, 13.104], [4.341, 10.166, 16.216], [8.033, 5.048, 14.986], [4.569, 1.567, 15.88], [2.057, 7.148, 17.729], [6.544, 6.976, 15.694], [6.705, 9.989, 14.624], [4.484, 8.487, 17.34], [5.696, 4.455, 16.815], [1.192, 4.24, 15.419], [3.023, 10.464, 18.358], [2.118, 5.308, 17.068], [5.181, 2.889, 17.717], [2.77, 2.992, 14.535], [2.077, 1.238, 15.235], [9.33, 4.473, 20.875], [7.149, 2.355, 16.816]]}, "run_times": ["melt and quench of 2 cells with the learned potential PET-MAD, 64 runs (172 atoms): 2,895 to 4,950 s each on 4 vCPUs (AMD EPYC, Intel Xeon).", "r²SCAN relaxation, 128 runs (172 atoms): 465 to 4,455 s each on 16 vCPUs (AMD EPYC, Intel Xeon).", "HSE06 single point, 4 runs (172 atoms): 569 to 924 s each on 16 vCPUs (AMD EPYC)."]}